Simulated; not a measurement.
{"formula": "Cd4Se3S", "space_group": "Pmn2_1", "property": "point defect", "of": {"defect": "interstitial Se"}, "method": {"name": "r²SCAN+rVV10 supercell at one k-point, searched from several starting structures in PBEsol, corrected for its size, and set against HSE06's band edges", "program": "VASP 6.6.1, with our DFT code for the band edges and the permittivity, and pydefect 0.10.1 for the correction", "known_error": "This sort of defect wasn't checked systematically, but donors' levels deeper than 0.1 eV were 0.4 eV from measured ones on average, and anion vacancies' 0.6 eV; formation energies were 0.5 eV off for Schottky and Frenkel pairs, nearly all in halides, and a like calculation of neutral oxygen vacancies was 0.8 eV off."}, "notes": ["Charges from +2 to −2 were calculated, in a supercell of 48 atoms whose images lie 10.2 Å apart. There, at one mean-value k-point, away from Γ, VASP relaxed 23 defect structures with PBEsol, and then, with r²SCAN+rVV10, the best at each charge that the defect held. A relaxation stops, often at its first step in the second functional, once it is predicted to gain under 4 meV more in the first or 8 meV in the second, and that gain is counted. One that runs out of steps may have up to 50 meV left. The size correction (after Kumagai and Oba) uses a static permittivity of 9.2 to 9.8 by axis.", "The remaining notes are on the crystal's structure and ground state.", "The gap in r²SCAN+rVV10 is typically 20 to 30% too narrow, by our tests."], "caution": "Some of these results are doubtful; see the notes after them.", "structure": {"cell": {"a": 8.544, "b": 7.399, "c": 6.966}, "sites": [["Cd", "2a", 0, 0.1551, 0], ["Cd", "2a", 0, 0.83, 0.4846], ["Cd", "4b", 0.2437, 0.6707, 0.0009], ["Se", "2a", 0, 0.1633, 0.6203], ["Se", "4b", 0.2491, 0.3324, 0.1211], ["S", "2a", 0, 0.8316, 0.1202]], "relaxed_in": "r²SCAN+rVV10", "starting_structure": "a calculated one from the Alexandria database"}, "values": {"host_band_gap_eV": 1.72, "stable_charges": [2, 1, 0], "transition_levels": [{"charges": "+2/+1", "above_valence_band_eV": 0.0, "below_conduction_band_eV": 1.72}, {"charges": "+1/0", "above_valence_band_eV": 0.47, "below_conduction_band_eV": 1.25}], "formation_energy_with_fermi_level_at_valence_band_top_eV": {"+2": 0.92, "+1": 0.93, "0": 1.4, "-1": 3.91, "-2": 5.66}, "formation_energy_with_fermi_level_in_mid_gap_eV": 1.4, "growth_for_these_energies": {"favours_the_defect": "most", "chemical_potentials_from_elements_at_0_K_eV": {"Se": 0.0}, "in_equilibrium_with": ["elemental Se"]}, "opposite_growth": {"chemical_potentials_from_elements_at_0_K_eV": {"Se": -1.45}, "in_equilibrium_with": ["elemental Cd", "solid CdS from the Materials Project"], "adds_to_formation_energy_eV": 1.45}, "unpaired_electrons": {"+2": 0, "+1": 1, "0": 0}, "capture_of_a_carrier": {"charge_before": 1, "captures": "electron", "zero_phonon_line_eV": 1.25, "relaxation_energy_eV": 0.37, "mean_phonon_energy_meV": 18, "huang_rhys_factor": 20.6, "classical_barrier_to_nonradiative_capture_eV": 0.52, "emission_peak_if_radiative_eV": 0.88, "emission_width_at_300_K_eV": 0.33}}, "ground_state": {"method": "r²SCAN+rVV10", "program": "our DFT code", "energy_above_hull_meV_per_atom": 2, "magnetic_order": "none"}, "notes_on_the_results": {"notes": ["Aligned by the mean electrostatic potential, HSE06's valence-band top lies 0.29 eV below r²SCAN+rVV10's, and its conduction-band bottom 0.25 eV above r²SCAN+rVV10's, whose gap is 1.19 eV with the supercell's settings. Unless it is said below, a deep level stays put while those edges move, so its depth changes by that edge's shift.", "At a charge of 0, it has 1 Se at 2.38 Å and 2 Cd at 2.61 to 2.69 Å, and one Se atom has moved 1.4 Å away from it. At a charge of +1, with one unpaired electron and 72% of the atoms' spin on two Se, it has 1 Se at 2.34 Å and 1 Cd at 2.67 Å, and one Se atom has moved 1.2 Å away from it. At a charge of +2, it has 3 Se at 2.52 to 2.65 Å and 3 Cd at 2.94 to 3.00 Å.", "These energies put the crystal 2 meV per atom above its competing phases of other formulas, which is within the functional's error, so it is taken as level with them, which narrows the chemical potentials' range or fixes them.", "At a charge of +1 the defect can capture an electron from the conduction-band bottom, which frees 1.25 eV. The atoms then move, by 8.1 amu^½ Å in mass-weighted distance, and give 0.37 eV to phonons, so the emission peaks at 0.88 eV. Of that relaxation, 0.10 eV is the correction for the cell's size, mostly for the ions' polarisation beyond it. The motion and its forces are only those within the cell. By the forces that set off that motion, the phonons' mean energy is 18 meV, and so the Huang–Rhys factor is 21. That makes the band 0.19 eV wide at half its height in the cold, and 0.33 eV at 300 K. The two states' parabolas cross 0.52 eV up, which is the classical barrier to capture without light. Any error in HSE06's gap passes into these energies. Stiff modes rule the phonons' mean energy, so the Huang–Rhys factor is a lower bound. In our tests in GaN, this method's emission peaks were 0.15 to 0.9 eV too low.", "That near the valence-band top, and at so high a charge, (+2/+1) may not lie in the gap at all, given the error of the correction for the cell's size.", "The level (+2/+1) lies inside r²SCAN's own valence band, and would leave the gap if it moved with that edge to HSE06's. Each charge's spin was chosen in PBEsol, at a k-point that splits degenerate levels, so a higher one may be the true one. Only its likeliest places were calculated, so a lower one may have been missed. Only the nearest neighbours are listed, so longer bonds may be left out."]}, "run_times": {"this_property": ["Our DFT code, r²SCAN single point, 2 runs (16 atoms): 14 s (24 k-points) and 53 s (96 k-points) on 4 vCPUs (AMD EPYC).", "Our DFT code, r²SCAN single point with band energies (16 atoms, 24 k-points, bands at 54 k-points): 22 s on 16 vCPUs (AMD EPYC).", "Our DFT code, r²SCAN single point with band energies, 2 runs (16 atoms, bands at 4 k-points): 22 s (24 k-points) and 43 s (54 k-points) on 4 vCPUs (AMD EPYC).", "Our DFT code, HSE06 single point (16 atoms, 36 k-points): 3.8 min on 16 vCPUs (AMD EPYC).", "Our DFT code, r²SCAN DFPT Γ-point phonons, permittivity and Born charges with their ground state (16 atoms, 54 k-points, 250-point k-mesh for the density and further k-points of its own for the field's response): 6.5 min on 16 vCPUs (AMD EPYC).", "pydefect, finite-size charge corrections, 20 runs: 2 to 3 s each on 4 vCPUs, summing to 47 s.", "Its runs, timed or not, include those on the perfect crystal, and any on an element, but not those behind its hull of competing phases."]}}